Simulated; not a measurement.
{"formula": "Pt6Zn5Ga", "space_group": "Immm", "property": "Bader charges", "method": {"name": "r²SCAN, with Bader's analysis of the density", "program": "our DFT code", "known_error": "In our tests on over 100 crystals, our DFT code's and VASP's mean charges of an element differed by 0.01 e in the median, and by about 0.3 e at most, in perchlorates, where our DFT code's match a calculation with all the electrons."}, "notes": ["A Bader charge is not an oxidation state: in a salt it's usually smaller, and in an alloy it also counts how the atoms share the space.", "Our own script averages the atoms' charges, and gives any maximum of the density on a bond between two like atoms of a non-metal or metalloid to those atoms.", "Electrons between the atoms, as in an electride, count as an atom's unless the density has a maximum there.", "The values leave out spin–orbit coupling."], "values": {"mean_charges_e": {"Pt": -0.7, "Zn": 0.67, "Ga": 0.88}, "mean_basin_volumes_Å3": {"Pt": 18.3, "Zn": 10.2, "Ga": 10.3}}, "structure": {"cell": {"a": 4.029, "b": 7.017, "c": 12.081}, "sites": [["Pt", "4g", 0, 0.2593, 0], ["Pt", "8l", 0, 0.2452, 0.3342], ["Zn", "2b", 0, 0.5, 0.5], ["Zn", "4i", 0, 0, 0.1629], ["Zn", "4j", 0.5, 0, 0.3262], ["Ga", "2c", 0.5, 0.5, 0]], "relaxed_in": "r²SCAN", "starting_structure": "a calculated one from the Alexandria database"}, "ground_state": {"method": "r²SCAN", "program": "our DFT code", "energy_above_hull_meV_per_atom": 4, "magnetic_order": "none"}, "run_times": {"this_property": ["Our DFT code, r²SCAN single point with Bader charges (12 atoms, 480 k-points): 52 s on 4 vCPUs (AMD EPYC)."]}}